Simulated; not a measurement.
{"molecule": "ScO(OH)", "what": "The cross section and rate for the ionisation of hydroxooxoscandium by electrons, with its polarisability, in the gas", "formula": "HO2Sc", "ligands": {"OH": "hydroxo"}, "about": "Each species is calculated as one molecule in vacuum, in its lowest form found. Molecules are chosen to fill series, and some have never been made.", "series": ["The ions of MO(OH), in the gas", "The ions of Sc(O)X, in the gas"], "method": {"structure": "The lowest form found of the neutral, a singlet, from starts that the learned potential OrbMol-v2 proposed. It was relaxed in ωB97X-D3(BJ), in PySCF.", "cross_section": "The binary-encounter-Bethe (BEB) model of Kim and Rudd (Phys. Rev. A 50, 3954), a formula with no fitted constant, on the binding and kinetic energies of Hartree–Fock orbitals from PySCF 2.15.1. Those are in def2-TZVP. The level with the largest share (90%) of the orbital that ωB97X-D3(BJ)'s ion lacks is moved to ωB97M-V's vertical ionisation energy, as is any that lies above that, and the others keep Hartree–Fock's energies, which are often too deep. The rates depend strongly on those levels, so they're rougher than the peak. It's the total over all the ions that a collision gives, but leaves out excitation followed by autoionisation. Orbitals of like energies are listed together. Atoms beyond Ne have that basis uncontracted, and SBKJC core potentials, after Huo and Kim (Chem. Phys. Lett. 319, 576). Ionisation from those cores is left out.", "on_G₀W₀'s_levels": "The same sum, on ωB97X-D3(BJ)'s orbitals in that basis, with their binding energies from PySCF's G₀W₀ (density-fitted, by analytic continuation), and with no level moved. Each estimates a band of the photoelectron spectrum, without spin–orbit coupling, though beyond about 20 eV a real band often breaks up into satellites. Levels that DFT puts deeper than 40 eV only keep DFT's energies, and are marked so. A level's make-up is Löwdin's, in the free atoms' orbitals.", "dipole_and_polarisability": "ωB97M-V without its VV10 term, in PySCF, with all electrons in x2c-TZVPPall and diffuse functions. The polarisability is the electronic part alone, from the dipole in small static fields."}, "checks_against_measurements": ["On 1 measured peak cross section of a transition metal's compound, BEB on Hartree–Fock's levels is off by 0.30 Å² (2.0%), but that is too few to judge. BEB on G₀W₀'s levels is off by 9.7%.", "The rates, and the cross sections away from the peak, aren't checked.", "On 23 measured first photoelectron bands of transition metals' compounds (mostly closed shells), G₀W₀ is off by a mean of 0.25 eV (2.6%) and at most 0.7 eV, which passes the limit of 5% that was set beforehand. Their deeper levels aren't checked.", "On 16 measured polarisabilities (of hydrides, halides, three metallocenes and OsO4), ωB97M-V is off by a mean of 0.31 Å³ (3.6%), which passes the limit of 6% that was set beforehand, as do its trends. It had no case like this one, so this counts as unchecked."], "vertical_ionisation_energy_eV": {"ωB97M-V": 9.5, "PBE0-D3(BJ)": 9.42, "r²SCAN-D4": 9.35, "B2GP-PLYP-D3(BJ)": 9.72, "CCSD(T)": 9.67}, "Hartree–Fock_orbitals_[binding_eV,kinetic_eV,electrons]": [[10.5, 53.5, 4], [10.8, 68.5, 2, "moved to the ionisation energy"], [12.6, 56.6, 4], [17.0, 54.3, 2], [29.4, 82.4, 2], [33.8, 74.2, 2], [43.3, 56.6, 4], [44.1, 54.4, 2], [70.8, 32.1, 2], [557.0, 794.5, 4]], "BEB_cross_section_Å²": {"10 eV": 0.0428, "12 eV": 0.471, "15 eV": 1.5, "20 eV": 3.07, "30 eV": 5.11, "50 eV": 6.88, "70 eV": 7.46, "100 eV": 7.49, "200 eV": 6.3, "500 eV": 3.88, "1000 eV": 2.4}, "its_peak": {"eV": 86, "Å²": 7.55}, "BEB_rate_coefficient_for_Maxwellian_electrons_m³_per_s": {"kT = 2 eV": {"value": 2.4e-16, "with_the_methods'_highest_and_lowest_ionisation_energies": [2.3e-16, 2.5e-16]}, "kT = 3 eV": {"value": 1.9e-15, "with_the_methods'_highest_and_lowest_ionisation_energies": [1.8e-15, 1.9e-15]}, "kT = 5 eV": {"value": 1.1e-14, "with_the_methods'_highest_and_lowest_ionisation_energies": [1.1e-14, 1.1e-14]}, "kT = 10 eV": {"value": 5.4e-14, "with_the_methods'_highest_and_lowest_ionisation_energies": [5.3e-14, 5.4e-14]}}, "on_G₀W₀'s_levels": {"G₀W₀_levels_[binding_eV,kinetic_eV,electrons,make-up]": [[9.6, 70.7, 2, "84% O 2p"], [9.9, 56.9, 4, "82% O 2p"], [11.1, 57.9, 4, "88% O 2p"], [15.5, 56.6, 2, "71% O 2p"], [24.9, 84.3, 2, "82% O 2s"], [29.1, 74.8, 2, "74% O 2s"], [38.2, 55.3, 6, "96% Sc 3p"], [60.4, 31.8, 2, "97% Sc 3s", "DFT's"], [520.8, 793.9, 4, "100% O 1s", "DFT's"]], "BEB_cross_section_Å²": {"10 eV": 0.0565, "12 eV": 0.747, "15 eV": 1.98, "20 eV": 3.73, "30 eV": 5.91, "50 eV": 7.86, "70 eV": 8.45, "100 eV": 8.45, "200 eV": 7.05, "500 eV": 4.32, "1000 eV": 2.67}, "its_peak": {"eV": 83, "Å²": 8.53}, "BEB_rate_coefficient_for_Maxwellian_electrons_m³_per_s": {"kT = 2 eV": 3.4e-16, "kT = 3 eV": 2.5e-15, "kT = 5 eV": 1.4e-14, "kT = 10 eV": 6.4e-14}, "agreement": "Its first level, at 9.58 eV, is 1% above ωB97M-V's vertical ionisation energy. Its peak is 13% above that on Hartree–Fock's levels, and its rate at kT = 3 eV is 33% above theirs."}, "in_ωB97M-V": {"dipole_moment_D": 5.44, "mean_polarisability_Å³": 5.44}, "atoms_in_ωB97X-D3(BJ)_Å": "Sc 0.000 0.000 0.000; O -1.451 -0.001 -0.845; O 1.199 -1.496 0.194; H 1.371 -2.411 -0.017", "run_times": ["ωB97X-D3(BJ) relaxations of a neutral species, with its vibrations, and its single points in four functionals and with spin–orbit coupling, and its ions at that structure, its Hartree–Fock orbitals and its dipole in small fields, in PySCF (4 atoms): 225 s on 4 vCPUs (Intel Xeon).", "ωB97X-D3(BJ) single points of a neutral and its cation, with the neutral's Hartree–Fock orbitals and G0W0 levels, in PySCF (4 atoms): 26 s on 4 vCPUs (AMD EPYC)."]}